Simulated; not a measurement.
{"formula": "ScZrMn4", "space_group": "F-43m", "property": "altermagnetism and spin splitting", "method": {"name": "r²SCAN", "program": "The DFT code and BoltzTraP2 26.3.1", "known_error": "Its classing of a given order agreed with a second analysis for all 137 antiferromagnets in our tests, and r²SCAN overstated the largest splitting by 40% in the one metal that we set against photoemission (Yang et al., arXiv:2405.12575)."}, "notes": ["The remaining notes are on the crystal's structure and ground state.", "r²SCAN can give a metal moments that are too large, or that the real one lacks, and can choose the wrong order.", "r²SCAN's large moments on Mn made several metals' volumes over 5% too large in our tests."], "caution": "The crystal's structure or ground state is in some doubt; see the notes after the results.", "values": {"is_altermagnet": true, "largest_spin_moment_within_a_sphere_μB": 3.21, "wave_type": "d", "mean_splitting_in_the_top_1_eV_of_filled_states_eV": 0.176, "mean_splitting_in_the_bottom_1_eV_of_empty_states_eV": 0.12, "largest_splitting_in_those_filled_states_eV": 0.901, "largest_spin_polarisation_of_a_current_percent": 30, "is_clearly_below_other_sorts_of_order": null, "best_other_order_less_best_altermagnet_meV_per_magnetic_atom": 6.7}, "structure": {"cell": {"a": 7.333}, "sites": [["Sc", "4a", 0, 0, 0], ["Zr", "4c", 0.25, 0.25, 0.25], ["Mn", "16e", 0.6251, 0.6251, 0.6251]], "relaxed_in": "r²SCAN", "starting_structure": "a calculated one from the Alexandria database"}, "ground_state": {"method": "r²SCAN", "program": "dft", "energy_above_hull_meV_per_atom": 30, "magnetic_order": "antiferromagnetic"}, "notes_on_the_results": {"notes": ["In the calculated order, spins are opposed in 2/3 of the Mn–Mn pairs at 2.59 Å. The real crystal's pattern can be another.", "It is an altermagnet, of d-wave type. No translation or inversion takes one spin's atoms to the other's, but a fourfold rotoinversion does. So the two spins' bands are split, with a sign that changes across two surfaces through Γ. Of the orders that were searched, the best that isn't an altermagnet lies 6.7 meV per Mn higher. An order that alternates from cell to cell is no altermagnet. For each of the 3 distinct ways to double the cell, the one that is most like this order was also run, with no atom moved from this order's own relaxed structure. The lowest of those, which alternates across the (100) planes, lies 21 meV per Mn higher. The energy that is given for the best other order counts the lowest of the doubled cells too.", "The splittings leave out spin–orbit coupling, and are between each band and the same band of the other spin at its k-point. A mean splitting is over a mesh of 1,009 k-points that is skewed to keep off the planes where symmetry allows no splitting. The largest splitting found in the top 1 eV of the filled states is 0.90 eV, between −0.58 and +0.32 eV from the Fermi level, at a point near k = (0.63, 0.5, 0.37). Bands are paired in order of energy, which understates a splitting where they cross. By BoltzTraP2, at 300 K and with one relaxation time for both spins, a current is polarised by up to 30%, one way along [0 1 1] and the other way along [0 1 −1]. Here k is in the reciprocal axes of the conventional cell.", "The remaining notes are on the crystal's structure and ground state.", "In its magnetic order, a distortion strains the crystal by up to 2.4%, which is averaged out in the structure that is given."]}, "run_times": {"this_property": ["r²SCAN single point with band energies (6 atoms, 1,024 k-points, bands at 504 k-points, spin-polarised): 37 s on 16 vCPUs (AMD EPYC).", "BoltzTraP2, band interpolation and Boltzmann transport for one spin (6 atoms, 7 bands, 320 irreducible k-points): 3 s on 16 vCPUs (AMD EPYC).", "r²SCAN single point (6 atoms, 8×8×8 k-mesh, spin-polarised): 33 s on 4 vCPUs (AMD EPYC).", "r²SCAN single point, 3 runs (12 atoms, 256 k-points, spin-polarised): 19 to 31 s each on 16 vCPUs (AMD EPYC), summing to 70 s.", "Together these used 32 vCPU-minutes."]}}